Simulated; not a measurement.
{"formula": "RbPb2Br5", "space_group": "I4/mcm", "property": "infrared spectrum", "method": {"name": "r²SCAN+rVV10, from the harmonic vibrations at Γ and the Born charges, with the response to a field in r²SCAN", "program": "dft", "known_error": "In our tests of r²SCAN on 200 measured infrared and Raman lines of 41 crystals, half of the frequencies were within 1.6% and nine in ten within 7%, soft ones worst, but no intensity was compared with a measurement."}, "notes": ["By symmetry, the optical modes are 3A1g + 2B1g + 3B2g + 5Eg, seen in Raman spectra alone; 4A2u + 7Eu, seen in infrared spectra alone; and 2A1u + 3A2g + 3B1u + B2u, seen in neither.", "Only a few kinds of bond are examined in naming a mode's motion, so it may also stretch others.", "The lines are at their harmonic, transverse frequencies. Stability away from Γ wasn't calculated. Intensities are areas, averaged over directions and for a mole of the formula as it's written. A relative one has the largest as 100, and is null where symmetry forbids the line. Brackets give the direction of the field that is absorbed. Only the main shares of the kinetic energy are given.", "The values leave out spin–orbit coupling.", "The remaining notes are on the crystal's structure and ground state.", "Without spin–orbit coupling, the gap in r²SCAN+rVV10 of a halide of Tl or Pb is typically about 10% too narrow.", "With spin–orbit coupling a gap in r²SCAN+rVV10 is usually too narrow, so it needn't be nearer the real one than the gap without."], "caution": "Some of these results are doubtful; see the notes after them.", "values": {"infrared_active_lines": 11, "strongest_line_cm-1": 36, "its_intensity_km_per_mol": 342, "total_intensity_km_per_mol": 953, "highest_polar_longitudinal_frequency_cm-1": 153, "lines": [{"frequency_cm-1": 31, "symmetry": "Eg", "relative_intensity": null, "raman_active": true, "kinetic_energy": "Pb 78%"}, {"frequency_cm-1": 33, "symmetry": "B1u", "relative_intensity": null, "raman_active": false, "kinetic_energy": "Pb 96%"}, {"frequency_cm-1": 36, "symmetry": "Eu (⊥ c)", "relative_intensity": 100, "raman_active": false, "kinetic_energy": "Pb 44%, Br 38%, Rb 17%", "motion": "stretches Pb–Br"}, {"frequency_cm-1": 42, "symmetry": "B1g", "relative_intensity": null, "raman_active": true, "kinetic_energy": "Pb 99%"}, {"frequency_cm-1": 49, "symmetry": "A1u", "relative_intensity": null, "raman_active": false, "kinetic_energy": "Br 100%"}, {"frequency_cm-1": 50, "symmetry": "Eu (⊥ c)", "relative_intensity": 23, "raman_active": false, "kinetic_energy": "Pb 84%"}, {"frequency_cm-1": 54, "symmetry": "A2g", "relative_intensity": null, "raman_active": false, "kinetic_energy": "Rb 36%, Pb 34%, Br 30%"}, {"frequency_cm-1": 57, "symmetry": "A1g", "relative_intensity": null, "raman_active": true, "kinetic_energy": "Pb 90%"}, {"frequency_cm-1": 61, "symmetry": "Eg", "relative_intensity": null, "raman_active": true, "kinetic_energy": "Br 49%, Rb 46%"}, {"frequency_cm-1": 65, "symmetry": "B1u", "relative_intensity": null, "raman_active": false, "kinetic_energy": "Br 100%"}, {"frequency_cm-1": 68, "symmetry": "A2u (∥ c)", "relative_intensity": 8, "raman_active": false, "kinetic_energy": "Rb 53%, Br 43%"}, {"frequency_cm-1": 71, "symmetry": "B2g", "relative_intensity": null, "raman_active": true, "kinetic_energy": "Pb 65%, Br 35%"}, {"frequency_cm-1": 72, "symmetry": "Eu (⊥ c)", "relative_intensity": 84, "raman_active": false, "kinetic_energy": "Br 48%, Rb 44%"}, {"frequency_cm-1": 74, "symmetry": "Eu (⊥ c)", "relative_intensity": 2, "raman_active": false, "kinetic_energy": "Br 73%, Rb 25%"}, {"frequency_cm-1": 76, "symmetry": "B2u", "relative_intensity": null, "raman_active": false, "kinetic_energy": "Br 100%"}, {"frequency_cm-1": 78, "symmetry": "Eg", "relative_intensity": null, "raman_active": true, "kinetic_energy": "Br 83%, Rb 17%"}, {"frequency_cm-1": 80, "symmetry": "B1g", "relative_intensity": null, "raman_active": true, "kinetic_energy": "Br 99%"}, {"frequency_cm-1": 81, "symmetry": "Eg", "relative_intensity": null, "raman_active": true, "kinetic_energy": "Br 70%, Rb 28%"}, {"frequency_cm-1": 81, "symmetry": "A2g", "relative_intensity": null, "raman_active": false, "kinetic_energy": "Rb 64%, Br 21%, Pb 15%"}, {"frequency_cm-1": 83, "symmetry": "A2u (∥ c)", "relative_intensity": 0, "raman_active": false, "kinetic_energy": "Br 65%, Rb 32%"}, {"frequency_cm-1": 88, "symmetry": "A1g", "relative_intensity": null, "raman_active": true, "kinetic_energy": "Br 95%", "motion": "stretches Pb–Br"}, {"frequency_cm-1": 90, "symmetry": "A2g", "relative_intensity": null, "raman_active": false, "kinetic_energy": "Pb 50%, Br 49%"}, {"frequency_cm-1": 91, "symmetry": "A2u (∥ c)", "relative_intensity": 22, "raman_active": false, "kinetic_energy": "Br 73%, Pb 23%", "motion": "stretches Pb–Br"}, {"frequency_cm-1": 99, "symmetry": "Eu (⊥ c)", "relative_intensity": 8, "raman_active": false, "kinetic_energy": "Br 94%", "motion": "stretches Pb–Br"}, {"frequency_cm-1": 99, "symmetry": "B2g", "relative_intensity": null, "raman_active": true, "kinetic_energy": "Br 92%", "motion": "stretches Pb–Br"}, {"frequency_cm-1": 105, "symmetry": "A1u", "relative_intensity": null, "raman_active": false, "kinetic_energy": "Br 100%"}, {"frequency_cm-1": 116, "symmetry": "Eu (⊥ c)", "relative_intensity": 4, "raman_active": false, "kinetic_energy": "Br 92%", "motion": "stretches Pb–Br"}, {"frequency_cm-1": 117, "symmetry": "Eg", "relative_intensity": null, "raman_active": true, "kinetic_energy": "Br 85%", "motion": "stretches Pb–Br"}, {"frequency_cm-1": 119, "symmetry": "B1u", "relative_intensity": null, "raman_active": false, "kinetic_energy": "Br 97%"}, {"frequency_cm-1": 134, "symmetry": "A1g", "relative_intensity": null, "raman_active": true, "kinetic_energy": "Br 95%"}, {"frequency_cm-1": 136, "symmetry": "A2u (∥ c)", "relative_intensity": 18, "raman_active": false, "kinetic_energy": "Br 74%, Pb 24%", "motion": "stretches Pb–Br"}, {"frequency_cm-1": 137, "symmetry": "Eu (⊥ c)", "relative_intensity": 9, "raman_active": false, "kinetic_energy": "Br 96%", "motion": "stretches Pb–Br"}, {"frequency_cm-1": 147, "symmetry": "B2g", "relative_intensity": null, "raman_active": true, "kinetic_energy": "Br 74%, Pb 26%", "motion": "stretches Pb–Br"}]}, "structure": {"cell": {"a": 8.394, "c": 14.41}, "sites": [["Rb", "4a", 0, 0, 0.25], ["Pb", "8h", 0.1633, 0.6633, 0], ["Br", "4c", 0, 0, 0], ["Br", "16l", 0.1549, 0.6549, 0.3629]], "relaxed_in": "r²SCAN+rVV10", "starting_structure": "a measured one from the Crystallography Open Database"}, "ground_state": {"method": "r²SCAN+rVV10", "program": "dft", "energy_above_hull_meV_per_atom": 0, "magnetic_order": "none"}, "notes_on_the_results": {"notes": ["The second strongest line, at 72 cm⁻¹, is 84% as strong as the strongest, so a small error could make them change places.", "The Born charges, as means over directions and each element's atoms, are 1.35 for Rb, 3.42 for Pb and −1.64 for Br. A line's dipole needn't follow from the mean Born charges, since their principal values run from 2.18 to 4.10 for Pb and from −2.57 to −0.56 for Br."]}, "run_times": {"this_property": ["r²SCAN+rVV10 finite-difference Γ-point phonons with their ground state (16 atoms, 16 k-points): 33 s on 16 vCPUs (Intel Xeon).", "r²SCAN DFPT permittivity and Born charges with their ground state (16 atoms, 16 k-points, further k-points of its own for the field's response): 14 s on 16 vCPUs (Intel Xeon).", "Together these used 13 vCPU-minutes."]}}